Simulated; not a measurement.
{"formula": "SrMnZrN3", "space_group": "P2_1/m", "property": "refractive index and optical absorption", "method": {"name": "r²SCAN by independent particles, moved to HSE06's gap, without excitons, local fields, phonons or spin–orbit coupling", "program": "dft", "known_error": "We have no test on magnets, and in our tests on 54 other crystals with direct gaps over 1.2 eV, it missed the refractive index measured below the gap by 3% on average."}, "notes": ["HSE06 can hold up moments and open a false gap in a compound that is really a metal, as many with one d electron or a mixed valence are.", "The onsets share the error of HSE06's gap. In our tests on 44 magnetic insulators of 3d metals, HSE06 missed the measured gap, mostly an edge of absorption, by 0.7 eV on average, and was usually too wide.", "The remaining notes are on the crystal's structure and ground state.", "r²SCAN can choose the wrong magnetic order, or give one to a crystal that really has none."], "caution": "Some of these results are doubtful; see the notes after them.", "structure": {"cell": {"a": 7.063, "b": 3.457, "c": 7.799, "beta": 103.68}, "sites": [["Sr", "2e", 0.1831, 0.25, 0.1943], ["Mn", "2e", 0.0874, 0.25, 0.6041], ["Zr", "2e", 0.6532, 0.25, 0.1405], ["N", "2e", 0.1306, 0.25, 0.8536], ["N", "2e", 0.5574, 0.25, 0.8638], ["N", "2e", 0.8343, 0.25, 0.4409]], "relaxed_in": "r²SCAN", "starting_structure": "a calculated one from the Alexandria database"}, "values": {"refractive_index_at_long_wavelengths": 2.77, "electronic_permittivity": 7.65, "refractive_index_at_589_nm": 3.63, "refractive_index_at_589_nm_by_polarisation": {"at 27° from a": 2.56, "at 41° from c": 3.86, "along b": 4.25}, "birefringence_at_long_wavelengths": 0.639, "birefringence_at_589_nm": 1.687, "abbe_number": null, "onset_of_direct_absorption_at_1_per_μm_eV": 1.99, "onset_above_band_gap_eV": 0.78, "onset_of_direct_absorption_at_10_per_μm_eV": 2.16, "direct_absorption_at_589_nm_per_μm": 5.1, "efficiency_of_an_ideal_solar_cell_0.5_μm_thick_by_direct_absorption_percent": 18.2}, "ground_state": {"method": "r²SCAN", "program": "dft", "energy_above_hull_meV_per_atom": 86, "magnetic_order": "antiferromagnetic"}, "notes_on_the_results": {"notes": ["Every transition is moved up by 0.90 eV, which makes the least direct gap 1.29 eV, as in HSE06. The band gap in HSE06 is 1.21 eV, and without phonons nothing is absorbed between the two.", "The transition across r²SCAN's least direct gap, at Γ, is weak: its Kane energy 2|p|²/m is 0.03 eV, as a mean over polarisations. No transition at that point up to 3.0 eV higher has a mean Kane energy of 1 eV.", "Direct absorption that is under 1 per μm, but can still matter in a thick piece, begins at the least direct gap of 1.29 eV.", "Some polarisation reaches 1 per μm at 1.37 eV, but from 1.62 to 1.91 eV none does, and only at 2.12 eV do they all. The first polarisation lies along b and the last at 29° from a, 90° apart. In between, the strongest absorption falls back to 0.77 per μm, at 1.74 eV.", "Up to 8 eV, the mean ε₂, smoothed by 0.1 eV, has 5 peaks, of which the lowest in energy and the most prominent are 5.3 at 2.3 eV, 6.9 at 2.8 eV, 6.6 at 4.5 eV and 5.7 at 6.1 eV.", "Light of 589 nm lies above the direct gap, so the index there is the real part of a complex one, which we haven't tested and which can change fast with the wavelength. The mean index rises by 0.2322 from 656 to 486 nm, for an Abbe number of 11.4, which doesn't count, since the crystal absorbs at or near those wavelengths.", "Sunlight (AM1.5G) offers 39.4 mA/cm² above the band gap of 1.21 eV, of which a film 500 nm thick on a mirror, with no reflection at its front, absorbs 22.0 by direct transitions. With only the radiative loss of a perfect absorber with that gap, a film's efficiency would be 18.2%. That is as uncertain as the absorption near the edge.", "The shift exceeds the gap that it corrects, so the strength of the absorption near the edge is uncertain. Where that absorption is strong, the index is uncertain too, even at long wavelengths. In a magnet one shift for all transitions is crude, and those within an ion's own shell, which colour many such crystals, are missing.", "A weaker band lies below the main absorption, and the onset at 1 per μm may be either's.", "The remaining notes are on the crystal's structure and ground state.", "Calculated moments can open a gap as narrow as this crystal's in one that is really a metal, as r²SCAN's do in TaSe₂, though a real gap may also be wider."]}, "run_times": {"this_property": ["HSE06 single point with band energies (12 atoms, 48 k-points, bands at 6 k-points, spin-polarised): 43 s on 16 vCPUs (AMD EPYC).", "r²SCAN single point with independent-particle optics (12 atoms, 210 k-points, 105-point k-mesh for the optics, 121 bands, k·p interpolation between the k-points, spin-polarised): 67 s on 16 vCPUs (AMD EPYC).", "r²SCAN single point with independent-particle optics (12 atoms, 210 k-points, 1 k-point for the optics, 45 empty bands, spin-polarised): 54 s on 16 vCPUs (AMD EPYC).", "Together these used 44 vCPU-minutes."]}}